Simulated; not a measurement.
{"formula": "YRh3As2", "space_group": "C2/m", "property": "electric field gradients and quadrupole couplings", "method": {"name": "r²SCAN", "program": "dft", "known_error": "In our tests on 74 crystals, 83 quadrupole couplings of various elements lay typically 10% from the measured ones, and within 25% four times in five, though small ones can be far off."}, "notes": ["The gradients are for atoms at rest. Vzz is the tensor's principal value of largest size. A coupling is the size of eQVzz/h, for the isotope's tabulated quadrupole moment Q (Stone, IAEA, INDC(NDS)-0833, 2021). A site's number counts its element's sites in the structure's order."], "caution": "Some of these results are doubtful; see the notes after them.", "values": {"sites": {"Y1": {"Vzz_1e21_V_per_m2": -8.26, "asymmetry": 0.81}, "Y2": {"Vzz_1e21_V_per_m2": -2.75, "asymmetry": 0.56}, "Rh1": {"Vzz_1e21_V_per_m2": 4.15, "asymmetry": 0.2}, "Rh2": {"Vzz_1e21_V_per_m2": -4.16, "asymmetry": 0.22}, "Rh3": {"Vzz_1e21_V_per_m2": -1.67, "asymmetry": 0.82}, "Rh4": {"Vzz_1e21_V_per_m2": -1.63, "asymmetry": 0.7}, "Rh5": {"Vzz_1e21_V_per_m2": -3.66, "asymmetry": 0.09}, "As1": {"Vzz_1e21_V_per_m2": -4.86, "asymmetry": 0.57, "Vzz_axis": "towards a neighbouring Rh", "isotope": "75As", "quadrupole_coupling_size_MHz": 36.5, "highest_NQR_line_MHz": 19.2}, "As2": {"Vzz_1e21_V_per_m2": 5.06, "asymmetry": 0.26, "Vzz_axis": "along b", "isotope": "75As", "quadrupole_coupling_size_MHz": 38.1, "highest_NQR_line_MHz": 19.2}, "As3": {"Vzz_1e21_V_per_m2": 6.02, "asymmetry": 0.03, "Vzz_axis": "at 90° to its shortest bond (to Rh)", "isotope": "75As", "quadrupole_coupling_size_MHz": 45.3, "highest_NQR_line_MHz": 22.6}}}, "structure": {"cell": {"a": 16.244, "b": 3.953, "c": 9.799, "beta": 107.36}, "sites": [["Y", "2a", 0, 0, 0], ["Y", "4i", 0.1564, 0, 0.6974], ["Rh", "2d", 0, 0.5, 0.5], ["Rh", "4i", 0.0407, 0, 0.3256], ["Rh", "4i", 0.2197, 0, 0.3926], ["Rh", "4i", 0.3207, 0, 0.0449], ["Rh", "4i", 0.3774, 0, 0.7971], ["As", "4i", 0.1956, 0, 0.1301], ["As", "4i", 0.3621, 0, 0.5449], ["As", "4i", 0.4597, 0, 0.2194]], "relaxed_in": "r²SCAN", "starting_structure": "a calculated one from the Alexandria database"}, "ground_state": {"method": "r²SCAN", "program": "dft", "energy_above_hull_meV_per_atom": 1, "magnetic_order": "none"}, "notes_on_the_results": {"notes": ["By Löwdin's projections, As1's p orbital along the axis of Vzz holds 1.22 electrons, and the two across it 1.19 each on average; As2's p orbital along the axis of Vzz holds 1.19 electrons, and the two across it 1.18 each on average; As3's p orbital along the axis of Vzz holds 1.21 electrons, and the two across it 1.20 each on average. These counts move charge from anions to cations, so they compare only between sites with like neighbours, and to about 0.03 electron. In our tests an imbalance of under 0.2 electron followed the gradient poorly.", "At Y1, Y2, Rh1, Rh2, Rh3, Rh4 and Rh5, a coarser mesh of k-points may change the gradient by up to a quarter, or by 0.04 × 10²¹ V/m² where it is small.", "Where the asymmetry is near 1, Vzz's sign and axis say little."]}, "run_times": {"this_property": ["r²SCAN single point with electric field gradients, 2 runs (18 atoms): 34 s (375 k-points) and 60 s (768 k-points) on 16 vCPUs (AMD EPYC).", "r²SCAN single point (18 atoms, 375 k-points): 38 s on 16 vCPUs (AMD EPYC).", "Together these used 35 vCPU-minutes."]}}